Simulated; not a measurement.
{"material": "amorphous Hf₆₇Al₃₃ oxide", "family": "amorphous high-κ oxides", "design": {"base": "Hf", "second": "Al", "second_percent": 33, "third": null, "third_percent": 0, "fourth": null, "fourth_percent": 0, "nitrogen": 0}, "nominal_atomic_percent": {"Al": 11.64, "Hf": 23.63, "O": 64.73}, "method": "One cell of this glass, which learned potentials quenched from the melt and DFT then relaxed. One cell's values scatter about the glass's. Springs kept the hot anions from pairing. So fast a quench leaves more disorder than a real glass has, and the composition may really crystallise or unmix. VASP then calculated the cells in r²SCAN+rVV10 at one k-point, without spin. A cell counts as relaxed if no force is over 0.15 eV/Å. A learned potential proposes how the ions follow a strain or a field, and directions in which it slides are pinned. That can leave one cell's modulus a fifth too high. The moduli are Voigt's averages, an upper bound. Neighbours are counted within 1.32 times the cation's usual distance to its three nearest anions, and their means are over the cations. The mean bond length averages each kind of bond's median. The formation energy is from the elements' crystals and molecules, whose runs had their own cutoff and k-meshes, with no correction. The electrons' responses are plain r²SCAN's. The spectrum is of independent electrons on a finer mesh, with the empty bands raised by HSE06's shift. Tauc's line is fitted where α is 30,000 to 200,000 per cm, and no gap is given where it ends well below the cells' lowest transitions. The index is at 633 nm, from ε∞ in a finite field, with that spectrum's dispersion.", "check_against_measurements": {"summary": "Against measurements on dense films and bulk glasses of oxides and oxynitrides, this method's mean error, and its root-mean-square error in a change, were: density 1% low and 5% (45 cases); Young's modulus 18% low and 21% (29 cases); index 1% high and 3% (34 cases); dielectric constant κ 3% low and 37% (76 cases); Tauc gap 13% low and 23% (31 cases, and 1 with no value). Over amorphous materials of all sorts, they were 1% high and 2% for 50 bond lengths, and 1% high and 13% for 53 coordination numbers. No formation energy or thermal conductivity was compared.", "properties": {"density": {"bar": "met", "least_change_taken_as_resolved": "12%"}, "Young's modulus": {"bar": "missed, with an error in a change of 21% (23% among films), against a bar of 11% and 64% for predicting no change", "least_change_taken_as_resolved": "26%"}, "refractive index": {"bar": "missed, with an error in a change of 4.1% among films, against a bar of 3.5% and 19% for predicting no change", "least_change_taken_as_resolved": "7%"}, "dielectric constant κ": {"bar": "missed, with an error in a change of 37% (45% among films), against a bar of 15% and 90% for predicting no change", "least_change_taken_as_resolved": "57%"}, "Tauc gap": {"bar": "missed, with an error in a change of 23%, against a bar of 9% and 39% for predicting no change", "least_change_taken_as_resolved": "26%"}, "mean bond length": {"bar": "missed, with an error in a change of 2.7% among films, against a bar of 2% and 22% for predicting no change", "least_change_taken_as_resolved": "4%"}, "mean coordination number": {"bar": "missed, with an error in a change of 13% (15% among films), against a bar of 10% and 69% for predicting no change", "least_change_taken_as_resolved": "17%"}}}, "atoms_in_the_cell": {"Al": 12, "Hf": 24, "O": 66}, "density_g_per_cm3": 7.759, "youngs_modulus_gpa": 155.416, "mean_coordination": 5.778, "mean_bond_length_angstrom": 2.026, "formation_energy_ev_per_atom": -3.584, "static_dielectric_constant": 15.065, "refractive_index": 1.968, "tauc_gap_ev": 5.797, "bulk_modulus_gpa": 145.729, "shear_modulus_gpa": 58.769, "electronic_dielectric_constant": 3.775, "hse06_gap_between_levels_at_gamma_ev": 5.659, "failures": [], "structure_from_the_learned_potential": {"cubic_cell_side_angstrom": 10.668, "positions_angstrom": {"Al": [[4.818, 8.027, 3.911], [8.685, 1.157, 6.526], [7.307, 9.559, 7.386], [7.73, 3.604, 4.467], [6.085, 10.445, 4.822], [1.54, 3.73, 6.74], [2.859, 9.202, 5.425], [9.673, 5.914, 7.706], [3.077, 5.494, 8.935], [1.436, 6.776, 6.728], [2.371, 8.722, 8.775], [9.849, 5.958, 3.207]], "Hf": [[10.399, 0.071, 2.012], [3.198, 9.074, 1.425], [3.338, 1.692, 4.79], [4.454, 2.465, 8.235], [9.996, 8.826, 5.298], [2.286, 6.409, 3.509], [8.568, 5.806, 10.578], [8.85, 3.103, 1.808], [6.283, 6.997, 8.77], [5.648, 4.318, 10.553], [5.035, 10.417, 9.603], [10.03, 8.659, 9.273], [7.505, 6.631, 5.462], [0.42, 3.487, 9.856], [6.277, 0.933, 2.161], [7.546, 3.595, 7.85], [4.505, 5.2, 5.982], [1.285, 3.338, 3.087], [8.408, 0.796, 10.043], [0.98, 6.584, 0.625], [4.974, 4.303, 3.076], [1.424, 0.536, 7.132], [6.643, 7.223, 1.96], [3.32, 2.024, 0.774]], "O": [[2.665, 6.085, 5.585], [5.468, 0.769, 7.985], [3.813, 3.584, 9.942], [9.55, 4.667, 9.038], [9.927, 9.664, 3.564], [4.805, 9.249, 5.237], [9.381, 6.943, 4.669], [3.153, 4.368, 7.478], [6.911, 10.197, 3.301], [7.271, 0.123, 6.109], [6.3, 2.75, 9.415], [2.798, 1.983, 2.881], [6.505, 4.887, 4.637], [8.123, 8.408, 6.302], [6.95, 7.324, 0.019], [2.099, 0.112, 5.141], [2.622, 7.036, 8.071], [10.258, 4.755, 0.966], [4.45, 6.214, 3.997], [9.837, 7.326, 0.109], [6.609, 0.176, 0.08], [10.468, 1.995, 2.72], [0.866, 10.0, 8.598], [1.555, 2.93, 5.124], [0.72, 5.103, 3.842], [8.275, 1.149, 1.559], [3.135, 1.759, 6.853], [8.528, 1.817, 8.181], [7.006, 2.76, 3.081], [3.023, 8.432, 3.733], [3.662, 8.997, 10.045], [5.682, 3.736, 7.088], [7.581, 4.153, 0.722], [5.832, 6.587, 6.76], [8.442, 6.426, 2.094], [1.285, 8.139, 10.088], [5.599, 5.566, 1.633], [1.601, 10.265, 1.65], [8.355, 5.212, 6.713], [0.486, 7.056, 2.534], [4.202, 3.594, 4.825], [8.184, 2.701, 5.87], [8.46, 7.065, 8.696], [7.023, 5.116, 9.181], [9.632, 2.344, 10.589], [2.758, 7.092, 1.472], [10.152, 0.167, 6.27], [9.04, 4.29, 3.511], [8.522, 9.952, 8.593], [4.682, 5.964, 9.522], [2.85, 9.584, 7.235], [1.239, 8.207, 5.554], [5.036, 8.472, 2.165], [0.932, 2.558, 8.021], [5.035, 2.926, 1.476], [1.623, 5.199, 9.887], [5.127, 1.091, 4.141], [10.594, 7.501, 7.571], [0.549, 5.189, 6.954], [2.939, 4.62, 2.617], [5.998, 8.943, 8.38], [4.371, 0.252, 1.267], [6.591, 7.611, 3.991], [1.505, 2.815, 0.778], [3.485, 1.115, 9.619], [9.726, 10.129, 0.167]]}}, "structure_relaxed_by_dft": {"cubic_cell_side_angstrom": 10.662, "positions_angstrom": {"Al": [[4.814, 8.019, 3.901], [8.689, 1.157, 6.527], [7.299, 9.56, 7.38], [7.732, 3.606, 4.47], [6.086, 10.436, 4.814], [1.54, 3.734, 6.729], [2.866, 9.199, 5.432], [9.663, 5.914, 7.699], [3.077, 5.475, 8.94], [1.433, 6.77, 6.723], [2.365, 8.71, 8.769], [9.843, 5.958, 3.21]], "Hf": [[10.371, 0.064, 2.017], [3.186, 9.071, 1.418], [3.343, 1.699, 4.786], [4.455, 2.469, 8.231], [9.992, 8.81, 5.323], [2.289, 6.404, 3.503], [8.555, 5.802, 10.573], [8.842, 3.099, 1.808], [6.278, 6.989, 8.748], [5.646, 4.324, 10.557], [5.027, 10.405, 9.577], [10.022, 8.661, 9.277], [7.506, 6.631, 5.452], [0.415, 3.482, 9.846], [6.258, 0.933, 2.146], [7.544, 3.596, 7.849], [4.499, 5.2, 5.983], [1.28, 3.345, 3.075], [8.39, 0.796, 10.037], [0.977, 6.57, 0.627], [4.994, 4.292, 3.082], [1.434, 0.539, 7.13], [6.648, 7.241, 1.952], [3.313, 2.028, 0.779]], "O": [[2.65, 6.068, 5.579], [5.481, 0.773, 7.966], [3.804, 3.6, 9.937], [9.544, 4.665, 9.032], [9.92, 9.663, 3.586], [4.804, 9.244, 5.231], [9.382, 6.937, 4.672], [3.147, 4.361, 7.475], [6.897, 10.181, 3.282], [7.277, 0.124, 6.096], [6.297, 2.746, 9.42], [2.806, 1.997, 2.878], [6.507, 4.885, 4.634], [8.113, 8.399, 6.308], [6.943, 7.307, 0.009], [2.106, 0.119, 5.151], [2.612, 7.018, 8.072], [10.254, 4.74, 0.968], [4.451, 6.207, 4.003], [9.834, 7.311, 0.103], [6.592, 0.169, 0.078], [10.465, 1.988, 2.698], [0.865, 9.99, 8.596], [1.558, 2.934, 5.116], [0.719, 5.105, 3.83], [8.261, 1.144, 1.554], [3.141, 1.771, 6.848], [8.524, 1.819, 8.18], [7.003, 2.761, 3.085], [3.019, 8.427, 3.735], [3.654, 8.99, 10.038], [5.677, 3.739, 7.088], [7.578, 4.145, 0.716], [5.833, 6.582, 6.749], [8.44, 6.418, 2.093], [1.283, 8.13, 10.084], [5.612, 5.561, 1.643], [1.586, 10.271, 1.65], [8.345, 5.21, 6.708], [0.482, 7.056, 2.531], [4.209, 3.593, 4.827], [8.18, 2.699, 5.871], [8.454, 7.057, 8.684], [7.017, 5.113, 9.177], [9.622, 2.337, 10.582], [2.756, 7.084, 1.469], [10.154, 0.165, 6.277], [9.039, 4.29, 3.508], [8.512, 9.951, 8.586], [4.684, 5.961, 9.51], [2.86, 9.579, 7.242], [1.25, 8.208, 5.56], [5.022, 8.463, 2.154], [0.934, 2.559, 8.016], [5.041, 2.911, 1.477], [1.611, 5.192, 9.871], [5.128, 1.09, 4.133], [10.576, 7.506, 7.544], [0.541, 5.186, 6.95], [2.945, 4.614, 2.625], [5.996, 8.938, 8.374], [4.354, 0.25, 1.271], [6.582, 7.604, 3.988], [1.501, 2.823, 0.772], [3.493, 1.123, 9.608], [9.705, 10.111, 0.173]]}}, "run_times": ["melt and quench on the learned potential PET-MAD-S 1.6 (with VASP's single points, to correct its pressure), 6 runs (102 atoms): 4,444 to 5,079 s each on 4 vCPUs (AMD EPYC).", "r²SCAN+rVV10 relaxation in VASP, 6 runs (102 atoms): 190 to 485 s each on 16 vCPUs (AMD EPYC, Intel Xeon).", "r²SCAN response to a field in VASP, 4 runs (102 atoms): 680 to 2,172 s each on 16 vCPUs (AMD EPYC, Intel Xeon).", "r²SCAN+rVV10 force constants in VASP, 4 runs (102 atoms): 431 to 761 s each on 16 vCPUs (AMD EPYC).", "r²SCAN+rVV10 elastic constants in VASP, 5 runs (102 atoms): 866 to 2,254 s each on 16 vCPUs (AMD EPYC, Intel Xeon).", "HSE06 levels in VASP, 4 runs (102 atoms): 138 to 263 s each on 16 vCPUs (AMD EPYC, Intel Xeon).", "r²SCAN optical spectrum in VASP, 4 runs (102 atoms): 294 to 1,112 s each on 16 vCPUs (AMD EPYC).", "r²SCAN+rVV10 elastic constants in VASP, with no result: 1,094 s on 16 vCPUs (AMD EPYC)."]}